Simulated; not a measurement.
{"material": "amorphous Si₈₄Mg₁₆ oxide", "family": "silicate glasses and oxynitrides", "design": {"base": "Si", "second": "Mg", "second_percent": 16, "third": null, "third_percent": 0, "fourth": null, "fourth_percent": 0, "nitrogen": 0}, "nominal_atomic_percent": {"Mg": 5.63, "O": 64.79, "Si": 29.58}, "method": "One cell of this glass, which learned potentials quenched from the melt and DFT then relaxed. One cell's values scatter about the glass's. Springs kept the hot anions from pairing. So fast a quench leaves more disorder than a real glass has, and the composition may really crystallise or unmix. VASP then calculated the cells in r²SCAN+rVV10 at one k-point, without spin. A cell counts as relaxed if no force is over 0.15 eV/Å. A learned potential proposes how the ions follow a strain or a field, and directions in which it slides are pinned. That can leave one cell's modulus a fifth too high. The moduli are Voigt's averages, an upper bound. Neighbours are counted within 1.32 times the cation's usual distance to its three nearest anions, and their means are over the cations. The mean bond length averages each kind of bond's median. The formation energy is from the elements' crystals and molecules, whose runs had their own cutoff and k-meshes, with no correction. The electrons' responses are plain r²SCAN's. The spectrum is of independent electrons on a finer mesh, with the empty bands raised by HSE06's shift. Tauc's line is fitted where α is 30,000 to 200,000 per cm, and no gap is given where it ends well below the cells' lowest transitions. The index is at 633 nm, from ε∞ in a finite field, with that spectrum's dispersion.", "check_against_measurements": {"summary": "Against measurements on dense films and bulk glasses of oxides and oxynitrides, this method's mean error, and its root-mean-square error in a change, were: density 1% low and 5% (45 cases); Young's modulus 18% low and 21% (29 cases); index 1% high and 3% (34 cases); dielectric constant κ 3% low and 37% (76 cases); Tauc gap 13% low and 23% (31 cases, and 1 with no value). Over amorphous materials of all sorts, they were 1% high and 2% for 50 bond lengths, and 1% high and 13% for 53 coordination numbers. No formation energy or thermal conductivity was compared.", "properties": {"density": {"bar": "met", "least_change_taken_as_resolved": "12%"}, "Young's modulus": {"bar": "missed, with an error in a change of 21% (23% among films), against a bar of 11% and 64% for predicting no change", "least_change_taken_as_resolved": "26%"}, "refractive index": {"bar": "missed, with an error in a change of 4.1% among films, against a bar of 3.5% and 19% for predicting no change", "least_change_taken_as_resolved": "7%"}, "dielectric constant κ": {"bar": "missed, with an error in a change of 37% (45% among films), against a bar of 15% and 90% for predicting no change", "least_change_taken_as_resolved": "45%"}, "Tauc gap": {"bar": "missed, with an error in a change of 23%, against a bar of 9% and 39% for predicting no change", "least_change_taken_as_resolved": "26%"}, "mean bond length": {"bar": "missed, with an error in a change of 2.7% among films, against a bar of 2% and 22% for predicting no change", "least_change_taken_as_resolved": "4%"}, "mean coordination number": {"bar": "missed, with an error in a change of 13% (15% among films), against a bar of 10% and 69% for predicting no change", "least_change_taken_as_resolved": "17%"}}}, "atoms_in_the_cell": {"Mg": 5, "O": 65, "Si": 30}, "density_g_per_cm3": 2.333, "youngs_modulus_gpa": 61.124, "mean_coordination": 4.086, "mean_bond_length_angstrom": 1.691, "formation_energy_ev_per_atom": -2.938, "bulk_modulus_gpa": 38.617, "shear_modulus_gpa": 24.723, "failures": [], "structure_from_the_learned_potential": {"cubic_cell_side_angstrom": 11.298, "positions_angstrom": {"Mg": [[11.029, 0.583, 8.733], [2.739, 5.376, 10.086], [5.694, 1.231, 4.527], [2.316, 2.603, 1.745], [0.46, 4.334, 11.183]], "O": [[6.928, 10.644, 9.09], [0.502, 3.232, 1.572], [5.22, 10.835, 7.154], [0.699, 2.04, 9.609], [8.386, 9.859, 5.375], [3.616, 7.054, 2.144], [4.992, 8.759, 5.565], [7.301, 7.521, 5.933], [10.319, 6.904, 2.156], [2.36, 1.1, 0.115], [4.036, 0.047, 4.936], [7.874, 9.662, 2.726], [4.193, 5.685, 0.299], [3.315, 2.086, 8.905], [5.72, 3.033, 9.233], [9.592, 7.737, 4.556], [7.683, 10.567, 0.235], [0.607, 10.941, 7.378], [10.178, 1.127, 1.43], [0.951, 10.907, 1.864], [3.715, 4.724, 8.238], [7.545, 1.576, 10.323], [9.476, 11.217, 9.562], [7.376, 0.593, 4.109], [9.531, 8.13, 7.129], [2.457, 8.132, 10.183], [9.5, 3.145, 3.003], [2.856, 9.723, 6.714], [10.669, 2.01, 7.035], [4.79, 2.708, 3.908], [5.678, 5.045, 3.266], [2.079, 1.699, 5.893], [11.235, 7.868, 11.187], [8.542, 8.05, 0.562], [4.916, 3.321, 6.806], [3.135, 9.99, 0.608], [3.204, 4.395, 2.548], [2.481, 1.426, 3.2], [0.89, 5.166, 9.409], [7.482, 4.699, 1.217], [8.1, 6.017, 3.369], [1.177, 3.88, 7.057], [4.344, 10.009, 9.499], [5.197, 6.251, 6.724], [4.906, 8.22, 11.244], [0.298, 8.405, 8.693], [9.958, 11.043, 3.611], [3.739, 4.88, 5.127], [10.051, 4.339, 8.007], [2.507, 3.53, 10.941], [1.624, 5.731, 0.716], [0.215, 6.31, 7.122], [9.042, 3.52, 5.634], [1.484, 10.758, 4.795], [9.64, 3.391, 0.344], [5.862, 8.44, 8.01], [8.094, 2.581, 7.925], [0.158, 2.953, 4.754], [9.616, 5.822, 11.161], [10.025, 9.865, 1.289], [0.595, 8.634, 6.064], [6.285, 6.94, 1.672], [7.844, 4.226, 9.964], [0.962, 10.252, 10.537], [10.451, 5.283, 4.213]], "Si": [[10.084, 3.722, 4.393], [8.018, 0.012, 10.109], [4.392, 3.151, 8.364], [7.321, 2.821, 9.35], [10.653, 11.062, 2.145], [9.632, 6.501, 3.555], [1.301, 10.082, 6.282], [11.128, 7.867, 7.25], [8.437, 9.547, 1.208], [4.379, 4.195, 3.761], [5.832, 7.739, 6.54], [8.697, 8.332, 5.761], [4.36, 4.883, 6.625], [2.472, 0.733, 4.586], [4.244, 10.131, 6.055], [6.895, 5.63, 2.409], [8.579, 4.574, 0.04], [1.805, 10.904, 0.498], [8.366, 10.678, 3.956], [5.628, 9.987, 8.492], [3.701, 9.118, 10.668], [9.952, 7.239, 0.615], [4.837, 7.055, 1.029], [2.18, 2.174, 10.119], [0.28, 4.929, 7.951], [2.96, 5.67, 1.522], [9.418, 3.107, 7.164], [0.869, 8.652, 10.145], [0.753, 2.558, 6.213], [10.306, 2.695, 1.666]]}}, "structure_relaxed_by_dft": {"cubic_cell_side_angstrom": 11.256, "positions_angstrom": {"Mg": [[10.982, 0.606, 8.706], [2.74, 5.37, 10.06], [5.651, 1.193, 4.355], [2.283, 2.67, 1.707], [0.418, 4.403, 11.142]], "O": [[6.906, 10.619, 9.028], [0.452, 3.293, 1.544], [5.206, 10.813, 7.071], [0.649, 2.084, 9.586], [8.302, 9.796, 5.371], [3.601, 7.113, 2.122], [5.005, 8.721, 5.485], [7.284, 7.433, 5.93], [10.319, 6.919, 2.186], [2.294, 1.111, 0.139], [4.024, 0.041, 4.84], [7.851, 9.541, 2.715], [4.197, 5.701, 0.31], [3.264, 2.062, 8.88], [5.675, 3.001, 9.206], [9.592, 7.693, 4.599], [7.641, 10.479, 0.227], [0.679, 10.955, 7.377], [10.241, 1.074, 1.466], [0.989, 10.747, 1.906], [3.681, 4.704, 8.226], [7.495, 1.558, 10.308], [9.453, 11.173, 9.554], [7.353, 0.561, 4.029], [9.485, 8.123, 7.154], [2.484, 8.106, 10.159], [9.438, 3.097, 2.999], [2.863, 9.669, 6.629], [10.635, 2.002, 7.024], [4.758, 2.716, 3.85], [5.639, 5.08, 3.304], [2.124, 1.724, 5.853], [11.207, 7.798, 11.12], [8.527, 7.954, 0.533], [4.865, 3.295, 6.777], [3.189, 9.991, 0.603], [3.179, 4.435, 2.535], [2.448, 1.444, 3.134], [0.901, 5.173, 9.368], [7.42, 4.703, 1.24], [8.094, 6.006, 3.375], [1.18, 3.877, 7.018], [4.317, 10.01, 9.419], [5.139, 6.225, 6.688], [4.942, 8.222, 11.17], [0.347, 8.391, 8.65], [9.929, 10.913, 3.62], [3.666, 4.856, 5.115], [10.015, 4.333, 7.986], [2.501, 3.532, 10.921], [1.62, 5.759, 0.696], [0.212, 6.302, 7.073], [8.999, 3.507, 5.622], [1.456, 10.762, 4.765], [9.48, 3.246, 0.357], [5.822, 8.421, 7.952], [8.06, 2.569, 7.918], [0.151, 2.895, 4.734], [9.666, 5.689, 11.219], [9.989, 9.788, 1.27], [0.56, 8.65, 6.034], [6.27, 6.968, 1.707], [7.785, 4.225, 9.945], [0.98, 10.202, 10.526], [10.437, 5.235, 4.195]], "Si": [[10.043, 3.681, 4.376], [7.984, 0.0, 10.077], [4.347, 3.12, 8.337], [7.275, 2.807, 9.335], [10.65, 10.943, 2.168], [9.628, 6.478, 3.574], [1.307, 10.075, 6.252], [11.086, 7.859, 7.224], [8.404, 9.452, 1.189], [4.337, 4.208, 3.748], [5.803, 7.695, 6.493], [8.655, 8.283, 5.776], [4.303, 4.857, 6.607], [2.464, 0.759, 4.531], [4.245, 10.092, 5.967], [6.863, 5.646, 2.438], [8.522, 4.509, 0.081], [1.82, 10.853, 0.53], [8.326, 10.582, 3.934], [5.605, 9.975, 8.417], [3.725, 9.114, 10.609], [9.951, 7.173, 0.632], [4.842, 7.08, 1.023], [2.135, 2.182, 10.098], [0.285, 4.926, 7.914], [2.945, 5.72, 1.522], [9.379, 3.096, 7.15], [0.892, 8.613, 10.114], [0.767, 2.535, 6.194], [10.253, 2.651, 1.661]]}}, "run_times": ["melt and quench on the learned potential PET-MAD-S 1.6 (with VASP's single points, to correct its pressure), 4 runs (99 to 102 atoms): 4,656 to 7,473 s each on 4 vCPUs (AMD EPYC).", "r²SCAN+rVV10 relaxation in VASP, 6 runs (99 to 102 atoms): 273 to 604 s each on 16 vCPUs (AMD EPYC, Intel Xeon).", "r²SCAN response to a field in VASP, 4 runs (99 to 102 atoms): 1,026 to 1,936 s each on 16 vCPUs (AMD EPYC).", "r²SCAN+rVV10 force constants in VASP, 4 runs (99 to 102 atoms): 601 to 747 s each on 16 vCPUs (AMD EPYC, Intel Xeon).", "r²SCAN+rVV10 elastic constants in VASP, 6 runs (99 to 102 atoms): 691 to 1,237 s each on 16 vCPUs (AMD EPYC, Intel Xeon).", "HSE06 levels in VASP, 4 runs (99 to 102 atoms): 133 to 196 s each on 16 vCPUs (AMD EPYC, Intel Xeon).", "r²SCAN optical spectrum in VASP, 4 runs (99 to 102 atoms): 618 to 962 s each on 16 vCPUs (AMD EPYC).", "melt and quench on the learned potential PET-MAD-S 1.6, 2 runs (100 atoms): 2,757 to 2,894 s each on 4 vCPUs (Intel Xeon).", "r²SCAN response to a field in VASP (again, by damped steps, as the Born charges had missed their sum rule), 2 runs (99 to 102 atoms): 1,945 to 2,144 s each on 16 vCPUs (AMD EPYC)."]}